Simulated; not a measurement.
{"formula": "Sr3Sn2O7", "space_group": "I4/mmm", "property": "Seebeck coefficient against doping and temperature", "of": {"carriers": "holes"}, "method": {"name": "Boltzmann equation at a constant relaxation time, on HSE06's bands with spin–orbit coupling, as our own script fitted them to its levels and r²SCAN's", "program": "The DFT code and BoltzTraP2 26.3.1", "known_error": "In our only tests with gaps over 1 eV in r²SCAN, on three oxides and TiCoSb, whose gaps reach 2.2 eV, it fell short of all 14 measured coefficients, typically by a third. Our checks add no k-points between the lines that a note describes, so a value can occasionally be off by several times what they show, above all where many bands cross near an edge, as in a supercell."}, "notes": ["Each mass is that of one parabolic band with as many holes and the same conductivity or Seebeck coefficient.", "The values without an axis are for grains of all orientations side by side.", "While one sign of carrier conducts, the coefficient depends on how the relaxation time changes with energy, and not on its length. The second set of values has scattering in proportion to the density of states, which in doped crystals missed measurements by more, nearly always falling short, and sometimes had the wrong sign.", "Doping only moves the Fermi level in the static crystal's bands, which is crude at 10²¹ per cm³. Phonon drag and polarons are left out, and whether the crystal can be so doped or so heated isn't calculated.", "The remaining notes are on the crystal's structure and ground state.", "The gap in r²SCAN is typically 20 to 30% too narrow, by our tests."], "caution": "Some of these results are doubtful; see the notes after them.", "values": {"net_doping_per_cm3": [1e+18, 1e+19, 1e+20, 1e+21], "seebeck_coefficient_microvolt_per_K": {"300 K": [617, 420, 227, 82], "600 K": [737, 539, 344, 173], "900 K": [812, 614, 417, 232]}, "seebeck_coefficient_with_scattering_by_density_of_states_microvolt_per_K": {"300 K": [559, 361, 168, 1], "600 K": [660, 461, 265, 92], "900 K": [730, 532, 335, 154]}, "seebeck_coefficient_by_axis_microvolt_per_K": {"a": {"300 K": [627, 430, 239, 106], "600 K": [760, 562, 367, 195], "900 K": [835, 636, 439, 252]}, "c": {"300 K": [610, 412, 218, 59], "600 K": [714, 516, 320, 147], "900 K": [784, 585, 388, 204]}}, "conductivity_over_relaxation_time_1e18_per_ohm_m_s": {"300 K": [0.016, 0.16, 1.5, 8.8], "600 K": [0.0091, 0.091, 0.88, 7.1], "900 K": [0.0068, 0.068, 0.67, 6.0]}, "conductivity_over_relaxation_time_by_axis_1e18_per_ohm_m_s": {"a": {"300 K": [0.01, 0.1, 0.96, 6.7], "600 K": [0.0068, 0.068, 0.66, 5.7], "900 K": [0.0056, 0.056, 0.56, 5.3]}, "c": {"300 K": [0.027, 0.27, 2.5, 13], "600 K": [0.014, 0.14, 1.3, 9.7], "900 K": [0.0091, 0.091, 0.89, 7.6]}}, "fermi_level_below_the_valence_band_top_eV": {"300 K": [-0.13, -0.07, 0.0, 0.09], "600 K": [-0.33, -0.21, -0.08, 0.05], "900 K": [-0.55, -0.37, -0.19, 0.0]}, "conductivity_mass_in_electron_masses": {"300 K": [1.8, 1.8, 1.9, 3.2], "600 K": [3.1, 3.1, 3.2, 4.0], "900 K": [4.2, 4.2, 4.2, 4.7]}, "seebeck_mass_in_electron_masses": {"300 K": [2.6, 2.6, 2.6, 2.9], "600 K": [3.3, 3.3, 3.3, 3.8], "900 K": [3.9, 3.9, 4.0, 4.2]}, "highest_power_factor_over_relaxation_time_1e10_W_per_m_K2_s": {"300 K": 8.3, "600 K": 21, "900 K": 33}, "doping_at_that_power_factor_per_cm3": {"300 K": 2e+20, "600 K": 1e+21, "900 K": 1e+21}, "seebeck_coefficient_at_that_power_factor_microvolt_per_K": {"300 K": 168, "600 K": 173, "900 K": 232}, "gap_of_these_bands_eV": 3.91}, "structure": {"cell": {"a": 4.063, "c": 20.671}, "sites": [["Sr", "2a", 0, 0, 0], ["Sr", "4e", 0, 0, 0.1857], ["Sn", "4e", 0, 0, 0.4011], ["O", "2b", 0, 0, 0.5], ["O", "4e", 0, 0, 0.3021], ["O", "8g", 0, 0.5, 0.097]], "relaxed_in": "r²SCAN", "starting_structure": "a calculated one from the Alexandria database"}, "ground_state": {"method": "r²SCAN", "program": "dft", "energy_above_hull_meV_per_atom": 14, "magnetic_order": "none"}, "notes_on_the_results": {"notes": ["The bands are r²SCAN's, corrected by a fit to HSE06's own levels at 40 k-points. Near the edges the fit misses a point that is left out of it by about 6 meV, on average.", "The bands have a gap of 3.91 eV, against a gap of 2.97 eV in r²SCAN with spin–orbit coupling.", "Within 0.3 eV of their top, the valence bands have maxima at the zone-boundary point k = (0.5, 0.5, 0) (2 valleys) and at the zone-boundary point k = (0.5, 0.5, 0.5) (2 valleys, 0.28 eV lower). Here k is in the reciprocal axes of the conventional cell. Valleys with a barrier of under 15 meV between them count as one. Where two bands cross, the interpolation can make the crossing look like a valley.", "The sums count the calculated bands' states within 1.2 eV of the band edges, with BoltzTraP2's limit on the Fermi function's argument (fd._FD_XMAX) set to 60. For the second set, our script finds the mean squared velocity at each energy in bins of 0.005 meV, on up to eight randomly shifted k-meshes.", "BoltzTraP2 interpolated the bands from 280 k-points that symmetry leaves distinct, and misses further points near the edges by about 2 meV. The crystal's lattice planes lie up to 10.3 Å apart, so each k-point near a band edge was put on a line of 12 across the zone, at right angles to those planes. As a check, the sums were repeated with lines of half as many, and with a Fourier series that is smoother from one line to the next, each time with other random shifts. That changes the given tables of Seebeck coefficients and conductivities by 5% or less, with a coefficient's size taken as at least 86 μV/K and at most 500.", "The highest power factor is sought among the dopings of 10¹⁷ to 10²¹ per cm³ that give the coefficient the carriers' own sign, and leave the Fermi level within 0.5 eV of the gap. At 600 and 900 K it is still rising at one of those limits.", "The remaining notes are on the crystal's structure and ground state.", "Another structure of this formula, one from the Materials Project in space group Cmcm, lies 13 meV per atom below the crystal."]}, "run_times": {"this_property": ["r²SCAN+SOC single point with band energies, 3 runs (12 atoms, 64 k-points): from 10 s (bands at 26 k-points) to 17 s (bands at 89 k-points) on 16 vCPUs (AMD EPYC), summing to 38 s.", "r²SCAN+SOC single point with band energies (12 atoms, 64 k-points, bands at 6 k-points): 14 s on 4 vCPUs (AMD EPYC).", "Gaussian-process model of a hybrid's correction to the bands, 3 runs: 1 to 2 s each on 4 vCPUs (AMD EPYC), summing to 4 s.", "HSE06+SOC single point with band energies, 2 runs (12 atoms, 25 k-points, light settings): 40 s (bands at 15 k-points) and 48 s (bands at 19 k-points) on 16 vCPUs (AMD EPYC).", "r²SCAN+SOC single point with band energies, 2 runs (12 atoms, 64 k-points): 16 s (bands at 91 k-points) and 16 s (bands at 90 k-points) on 16 vCPUs (Intel Xeon).", "BoltzTraP2, band interpolation and Boltzmann transport, 3 runs (12 atoms, 11 bands): from 19 s (280 irreducible k-points) to 35 s (183 irreducible k-points) on 4 vCPUs, summing to 82 s.", "BoltzTraP2, band interpolation and search for valleys (12 atoms, 11 bands, 105 irreducible k-points): 4 s on 4 vCPUs (AMD EPYC).", "Together these used 49 vCPU-minutes."]}}